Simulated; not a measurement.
{"formula": "BaTe3", "space_group": "P-42_1m", "property": "refractive index and optical absorption", "method": {"name": "r²SCAN+rVV10 by independent particles, moved to HSE06's gap, without excitons, local fields, phonons or spin–orbit coupling", "program": "dft", "known_error": "In our tests on 54 crystals with direct gaps over 1.2 eV, it missed the refractive index measured below the gap by 3% on average, while Abbe numbers were about a quarter too high, and absorption near the edge was often only half the measured."}, "notes": ["Local fields, which are strong in a molecule or a molecular ion, would lower the index most along its bonds, and can halve the birefringence. If p, d or f levels of Te form a band edge, spin–orbit coupling mixes them, which can brighten a weak or forbidden transition, though not one that parity forbids, and can shrink the spread between polarisations.", "The onsets share the error of HSE06's gap. In our tests on 150 semiconductors to which it gave 1 to 4 eV, HSE06 missed the measured gap by 0.3 eV on average, and was up to about 1 eV too narrow in ionic ones.", "Coordinates of k are in the reciprocal axes of the conventional cell.", "The remaining notes are on the crystal's structure and ground state.", "Without spin–orbit coupling, a narrow gap in r²SCAN+rVV10 of a compound of Sb, Te, Hg or Tl can be too wide as well as too narrow."], "caution": "Some of these results are doubtful; see the notes after them.", "structure": {"cell": {"a": 7.967, "c": 4.415}, "sites": [["Ba", "2a", 0, 0, 0], ["Te", "2c", 0, 0.5, 0.1175], ["Te", "4e", 0.2001, 0.7001, 0.4961]], "relaxed_in": "r²SCAN+rVV10", "starting_structure": "a calculated one from the Materials Project"}, "values": {"refractive_index_at_long_wavelengths": 3.36, "electronic_permittivity": 11.3, "refractive_index_at_589_nm": 4.55, "refractive_index_at_589_nm_by_polarisation": {"across c": 4.31, "along c": 5.0}, "birefringence_at_long_wavelengths": 0.17, "birefringence_at_589_nm": 0.686, "abbe_number": null, "onset_of_direct_absorption_at_1_per_μm_eV": 1.72, "onset_above_band_gap_eV": 0.22, "onset_of_direct_absorption_at_10_per_μm_eV": 2.14, "direct_absorption_at_589_nm_per_μm": 8.6, "efficiency_of_an_ideal_solar_cell_0.5_μm_thick_by_direct_absorption_percent": 24.6}, "ground_state": {"method": "r²SCAN+rVV10", "program": "dft", "energy_above_hull_meV_per_atom": 0, "magnetic_order": "none"}, "notes_on_the_results": {"notes": ["Every transition is moved up by 0.43 eV, which makes the least direct gap 1.60 eV, as in HSE06. The band gap in HSE06 is 1.50 eV, and without phonons nothing is absorbed between the two.", "The transition across r²SCAN+rVV10's least direct gap, at a point near k = (0, 0, 0.06), is weak: its Kane energy 2|p|²/m is 0.02 eV, as a mean over polarisations (0.04 across c and 0.00 along c). That is summed over the 2 transitions within about 0.03 eV of the lowest. The first transition at that point whose mean Kane energy is 1 eV or more lies 0.71 eV higher.", "Some polarisation reaches 1 per μm at 1.70 eV, and at 1.82 eV all of them do, a spread of 0.12 eV. By axis, it is first reached at 1.70 eV across c and 1.82 eV along c.", "Up to 9 eV, the mean ε₂, smoothed, has peaks of 21 at 2.9 eV and 8.2 at 5.0 eV.", "Light of 589 nm lies above the direct gap, so the index there is the real part of a complex one, which we haven't tested and which can change fast with the wavelength. The mean index rises by 0.9727 from 656 to 486 nm, for an Abbe number of 3.7, which doesn't count, since the crystal absorbs at or near those wavelengths.", "Sunlight (AM1.5G) offers 29.1 mA/cm² above the band gap of 1.50 eV, of which a film 500 nm thick on a mirror, with no reflection at its front, absorbs 22.5. With only the radiative loss of a perfect absorber with that gap, a film's efficiency would be 24.6%.", "Spin–orbit coupling, which is left out, narrows the least direct gap by 0.20 eV, and may move the onsets by as much. The absorption at 589 nm could then be much stronger."]}, "run_times": {"this_property": ["HSE06 single point with band energies (8 atoms, 54 k-points, bands at 6 k-points): 2.2 min on 16 vCPUs (AMD EPYC).", "r²SCAN+rVV10 single point with independent-particle optics, 2 runs (8 atoms, 72 k-points): 17 s (1 k-point for the optics, 24 empty bands) and 3.0 min (59 empty bands) on 4 vCPUs (AMD EPYC).", "Together these used 48 vCPU-minutes."]}}